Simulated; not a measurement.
{"subject": "A step of wet etching: the Si–Si bond of SiH(SiH₃)₂–SiH₃, attacked in water by H₂O₂, as an oxidant, with 1 further water molecule", "context": "The cluster is a free molecule that stands for one site of silicon, with no lattice to hold it. The etchant is met in peroxide baths. Clusters and etchants are crossed systematically, so this needn't be a workable etch, and one step's rate isn't a film's etch rate.", "cluster_smiles": "[SiH3][SiH:1]([SiH3])[SiH3:2]", "etchant_smiles": "[OH:3][OH:4]", "numbered_atoms": "1 is the centre, 2 leaves it, and 3 or an atom like it attacks, and parts from 4. Protons on N, O, S and halogens are free to move, so the names are of the starting forms.", "total_charge": 0, "method": {"search": "A learned potential (OrbMol-v2), with a correction for the solvent that we fitted to DFT, searched at random for the complexes, intermediates and saddles, with protons passing directly or by way of the other molecules. It kept only paths on which the named etchant breaks the named bond, though a water may bind the centre too, and which leave the cluster's other bonds whole. So an attack by another of the molecules, on another bond or on a capping group may be faster. Most of that search ran on a quicker network that we taught to copy the potential, which then refined the lowest. A further search sought only a 1,2-shift, in which the oxidant's O binds one end of the bond, and the other end moves on to it as the oxidant splits. All structures are closed shells, so no path by way of radicals, or of the solid's own electrons and holes, was searched.", "structures_and_vibrations": "B3LYP-D4 in PySCF, in a C-PCM continuum of water with SMD's radii (but at least 2 Å for metals), then converged the lowest candidates, followed each saddle downhill to both its ends by relaxations in short steps, and gave the vibrations, by differences of its forces. Its basis is def2-SVP on H to F, and def2-TZVP on heavier atoms without the main groups' f functions, with diffuse functions on N, chalcogens and halogens. Every structure, vibration and energy here is from DFT or beyond. ", "energies": "Final energies are single points by PySCF, in the def2-TZVPD basis with density fitting, in SMD's continuum of water at 25 °C, with SMD18's radii for Br and I and at least 2 Å for each metal. Elements past Kr have def2's scalar-relativistic core potentials, and there is no other relativity, no spin–orbit coupling and no counterpoise correction. The second continuum is C-PCM, with 1.2 times the van der Waals radii (1.32 Å for H, and at least 2.4 Å for metals) and no surface tensions. The values in a vacuum are on the same structures. There most ions with two or more negative charges don't bind their last electrons, which only the basis holds in. CCSD(T) is a composite estimate of its basis limit in a vacuum, with ωB97M-V's solvation energy added: Hartree–Fock in quadruple zeta, MP2's correlation extrapolated from triple and quadruple zeta (both by PySCF), and Psi4's DLPNO-CCSD(T) less its local MP2 in triple zeta, with its normal cut-offs, but for a tight one on pairs and looser ones on triples. The bases are jun-cc-pV(n+d)Z for H, B to F and Al to Cl, cc-pwCVnZ for the d block, and aug-cc-pwCVnZ less its highest diffuse shell for the heavier p block, with core potentials from Cu on. The d block's outer cores and the heavier p block's d shells are correlated, and other cores are frozen. On 14 small reactions of ours, the local approximation was 0.014 eV (0.6% of their mean size) from canonical CCSD(T) on average, and at most 0.04 eV (3%), and bound every complex a little too weakly.", "charges_and_bond_orders": "Charges, Wiberg's bond orders (both in intrinsic atomic orbitals) and frontier levels are ωB97M-V's in SMD. Atoms are numbered by their lines in that point's own structure, and angles are in degrees.", "free_energies": "A free energy adds to each method's energy the zero-point and thermal terms of a rigid rotor and harmonic oscillator, with Grimme's free-rotor entropy for soft modes, at 1 mol/L. Each state is the lowest arrangement that was found for it, with no symmetry number or entropy of conformers, so values are for one bond. Changes of conformer and of hydrogen bonds, the moves of protons away from an intermediate's centre or within the reactants' and products' complexes, and a metal's uptake of water are all taken to be fast.", "barriers_and_rates": "The barrier is the largest rise in free energy along the path, from the separate reactants, their complex, or any intermediate that is reached before that rise's top. B3LYP-D4, with estimated thermal terms, judges which minima off the path are so reached. But where such a minimum seemed deep enough to raise the barrier, and its way in lay within about 30 kJ/mol of that top, ωB97M-V at 25 °C settles it for all methods. Every method's barrier is along the path that is lowest by ωB97M-V, which needn't be its own lowest. Rates are Eyring's, with no tunnelling or recrossing. The continuum is that of pure water at 25 °C at every temperature, which is a rough stand-in for a hot or concentrated bath, and its own entropy is counted in the energy. Bringing molecules together costs a gas's entropy here, so a barrier from the separate reactants probably grows too fast with temperature, by roughly 15 kJ/mol in 100 K, and these rates give no reliable activation energy."}, "known_errors": "These calculations missed their check against measurements, in every method. On 31 measured rates of molecules in water, ωB97M-V's barriers are 13 kJ/mol (17%) off on average, which is over a hundredfold in rate. It orders 49 of 53 clearly different pairs of molecules' rates rightly, but its differences are about as far off as the measured ones are large. Against 19 etch rates of Si, Ge and their compounds, each taken as one site's barrier, it's 27 kJ/mol (30%) off, and orders only 16 of 21 clear pairs rightly, so it doesn't predict selectivities. Its 22 activation energies are 30 kJ/mol (51%) too low on average. No molecule tested an oxidation, fluoride's attack on Si, or any bond of Si or Ge but Si–O, and nothing tested HfO₂, ZrO₂, a low-k film or any III–V compound but AlN. For Si–Si and Si–H bonds, ωB97M-V's barriers are 4 kJ/mol (5%) off on average against five etch rates of silicon, in baths with no oxidant. In our oxidations by peroxides, ωB97M-V is on average 14 kJ/mol (about 12% of the barrier) above CCSD(T) at 100 highest saddles whose O–O is over 1.7 Å, by up to 49, but on average level with it at 292 shorter ones. So a barrier with a long O–O is probably too high, and its choice between two mechanisms with unlike O–O lengths is unreliable. The products' complex is the lowest oxidised form that was found, which may lie further steps beyond the last saddle. In our own tests, three new searches in place of the one, with an earlier and less thorough way of following them up, moved 102 barriers by 4 kJ/mol (6%) on average, 13 of them by over 10, and by at most 26. Converging and vibrating the structures again in a triple-zeta basis on every atom moved 21 smaller cases' barriers by 1.2 kJ/mol (1.4%) on average, and by at most 4. The forces leave out the grid's response. Adding it, on a finer grid, moved 34 structures' free energies by 0.3 kJ/mol on average (0.4% of a typical barrier), and by at most 3.", "separate_reactants": {"about": "The zero of every level is the cluster alone at 1 mol/L, and the etchant together with its waters at 1 mol/L, each in the continuum.", "cluster": {"centre": "Si2", "centre's_charge": -0.0, "centre's_neighbours": [{"atoms": "Si2–Si4", "group": "SiH₃, which leaves", "length_ang": 2.346, "bond_order": 1.0, "charge": 0.41}, {"atoms": "Si2–Si1", "group": "SiH₃", "length_ang": 2.346, "bond_order": 1.0, "charge": 0.41, "angle_from_the_leaving_atom": 110}, {"atoms": "Si2–Si3", "group": "SiH₃", "length_ang": 2.346, "bond_order": 1.0, "charge": 0.41, "angle_from_the_leaving_atom": 110}, {"atoms": "Si2–H8", "group": "H", "length_ang": 1.491, "bond_order": 0.96, "charge": -0.09, "angle_from_the_leaving_atom": 109}], "highest_filled_eV": -9.767, "lowest_empty_eV": 1.078}, "etchant_with_its_waters": {"molecules": "H₂O₂ + H₂O", "highest_filled_eV": -10.835}}, "mechanism": "oxidation in several steps", "lowest_path_found": [{"point": "the reactants' complex", "molecules": "Si₄H₁₀ + H₂O₂ + H₂O", "free_energy_at_25_C_kJ_per_mol": {"ωB97M-V": 28.0, "PBE0-D3(BJ)": 27.7, "r²SCAN-D4": 27.7, "LC-ωPBE-D3(BJ)": 28.2, "CCSD(T)": 30.6, "ωB97M-V in C-PCM": 34.6}, "energy_without_thermal_terms_by_ωB97M-V_kJ_per_mol": -18.8, "centre": "Si2", "centre's_charge": -0.0, "centre's_neighbours": [{"atoms": "Si2–Si4", "group": "SiH₃, which leaves", "length_ang": 2.348, "bond_order": 1.0, "charge": 0.41}, {"atoms": "Si2–Si1", "group": "SiH₃", "length_ang": 2.347, "bond_order": 1.0, "charge": 0.41, "angle_from_the_leaving_atom": 113}, {"atoms": "Si2–Si3", "group": "SiH₃", "length_ang": 2.347, "bond_order": 1.0, "charge": 0.41, "angle_from_the_leaving_atom": 110}, {"atoms": "Si2–H11", "group": "H", "length_ang": 1.492, "bond_order": 0.96, "charge": -0.09, "angle_from_the_leaving_atom": 108}]}, {"point": "saddle 1", "what": "Between the two ends of its descents, Si4–O6 forms.", "unstable_mode_per_cm": "51i", "that_mode_mostly_changes": ["Si4–O6"], "free_energy_at_25_C_kJ_per_mol": {"ωB97M-V": 138.9, "PBE0-D3(BJ)": 142.1, "r²SCAN-D4": 136.5, "LC-ωPBE-D3(BJ)": 147.5, "CCSD(T)": 152.4, "ωB97M-V in C-PCM": 151.2}, "energy_without_thermal_terms_by_ωB97M-V_kJ_per_mol": 82.5, "centre": "Si2", "centre's_charge": 0.0, "centre's_neighbours": [{"atoms": "Si2–Si4", "group": "SiH₃(O), which leaves", "length_ang": 2.344, "bond_order": 0.98, "charge": 0.48}, {"atoms": "Si2–Si1", "group": "SiH₃", "length_ang": 2.347, "bond_order": 1.0, "charge": 0.41, "angle_from_the_leaving_atom": 113}, {"atoms": "Si2–Si3", "group": "SiH₃", "length_ang": 2.345, "bond_order": 1.0, "charge": 0.41, "angle_from_the_leaving_atom": 112}, {"atoms": "Si2–H11", "group": "H", "length_ang": 1.497, "bond_order": 0.94, "charge": -0.12, "angle_from_the_leaving_atom": 111}], "other_changing_bonds": [{"atoms": "Si4–O6", "length_ang": 2.312, "bond_order": 0.16}]}, {"point": "intermediate 1", "what": "an intermediate with the bond whole", "molecules": "Si₄H₁₂O₂ + H₂O", "free_energy_at_25_C_kJ_per_mol": {"ωB97M-V": 133.5, "PBE0-D3(BJ)": 134.1, "r²SCAN-D4": 125.9, "LC-ωPBE-D3(BJ)": 141.5, "CCSD(T)": 146.6, "ωB97M-V in C-PCM": 146.0}, "energy_without_thermal_terms_by_ωB97M-V_kJ_per_mol": 79.4, "centre": "Si2", "centre's_charge": -0.02, "centre's_neighbours": [{"atoms": "Si2–Si4", "group": "SiH₃(O), which leaves", "length_ang": 2.359, "bond_order": 0.95, "charge": 0.53}, {"atoms": "Si2–Si1", "group": "SiH₃", "length_ang": 2.35, "bond_order": 1.0, "charge": 0.4, "angle_from_the_leaving_atom": 115}, {"atoms": "Si2–Si3", "group": "SiH₃", "length_ang": 2.345, "bond_order": 1.0, "charge": 0.4, "angle_from_the_leaving_atom": 111}, {"atoms": "Si2–H11", "group": "H", "length_ang": 1.495, "bond_order": 0.95, "charge": -0.11, "angle_from_the_leaving_atom": 111}], "imaginary_modes_counted_as_real_per_cm": ["65i"]}, {"point": "saddle 2", "what": "Between the two ends of its descents, Si2–O5 forms, Si2–Si4 breaks and O5–O6 breaks.", "unstable_mode_per_cm": "165i", "that_mode_mostly_changes": ["Si2–O5", "Si4–O5", "O5–O6"], "free_energy_at_25_C_kJ_per_mol": {"ωB97M-V": 134.2, "PBE0-D3(BJ)": 132.1, "r²SCAN-D4": 115.1, "LC-ωPBE-D3(BJ)": 149.5, "CCSD(T)": 144.7, "ωB97M-V in C-PCM": 142.5}, "energy_without_thermal_terms_by_ωB97M-V_kJ_per_mol": 84.4, "centre": "Si2", "centre's_charge": -0.01, "centre's_neighbours": [{"atoms": "Si2–Si4", "group": "SiH₃(O), which leaves", "length_ang": 2.392, "bond_order": 0.86, "charge": 0.56}, {"atoms": "Si2–Si1", "group": "SiH₃", "length_ang": 2.346, "bond_order": 1.0, "charge": 0.4, "angle_from_the_leaving_atom": 105}, {"atoms": "Si2–Si3", "group": "SiH₃", "length_ang": 2.341, "bond_order": 0.99, "charge": 0.41, "angle_from_the_leaving_atom": 121}, {"atoms": "Si2–O5", "group": "O(O)(Si)", "length_ang": 2.718, "bond_order": 0.08, "charge": -0.55, "hydrogen_bonds_accepted": 0, "angle_from_the_leaving_atom": 44}, {"atoms": "Si2–H11", "group": "H", "length_ang": 1.495, "bond_order": 0.95, "charge": -0.11, "angle_from_the_leaving_atom": 107}], "other_changing_bonds": [{"atoms": "Si4–O5", "length_ang": 1.957, "bond_order": 0.34}, {"atoms": "O5–O6", "length_ang": 1.527, "bond_order": 0.87}]}, {"point": "the products' complex", "molecules": "Si₄H₁₀O + 2 H₂O", "free_energy_at_25_C_kJ_per_mol": {"ωB97M-V": -456.2, "PBE0-D3(BJ)": -432.0, "r²SCAN-D4": -443.0, "LC-ωPBE-D3(BJ)": -445.0, "CCSD(T)": -462.7, "ωB97M-V in C-PCM": -454.7}, "energy_without_thermal_terms_by_ωB97M-V_kJ_per_mol": -503.5, "centre": "Si2", "centre's_charge": 0.65, "centre's_neighbours": [{"atoms": "Si2–Si4", "group": "SiH₃(O), which leaves", "length_ang": 3.098, "bond_order": 0, "charge": 1.02}, {"atoms": "Si2–Si1", "group": "SiH₃", "length_ang": 2.35, "bond_order": 0.97, "charge": 0.37}, {"atoms": "Si2–Si3", "group": "SiH₃", "length_ang": 2.35, "bond_order": 0.97, "charge": 0.38}, {"atoms": "Si2–O6", "group": "O(Si)", "length_ang": 1.678, "bond_order": 0.7, "charge": -1.0, "hydrogen_bonds_accepted": 1}, {"atoms": "Si2–H11", "group": "H", "length_ang": 1.491, "bond_order": 0.92, "charge": -0.14}], "imaginary_modes_counted_as_real_per_cm": ["4i"]}], "barrier": {"at_25_C_kJ_per_mol": {"ωB97M-V": 138.9, "PBE0-D3(BJ)": 142.1, "r²SCAN-D4": 136.5, "LC-ωPBE-D3(BJ)": 149.5, "CCSD(T)": 152.4, "ωB97M-V in C-PCM": 151.2}, "range_over_the_methods_kJ_per_mol": 15.9, "that_range_as_percent_of_ωB97M-V's_barrier": 11, "by_ωB97M-V_it_runs": "from the separate reactants to saddle 1", "its_parts_by_ωB97M-V_kJ_per_mol": {"energy_in_a_vacuum": 116.5, "the_continuum": -34.0, "zero_point_energy": 5.9, "thermal_enthalpy": -2.6, "minus_T_times_entropy": 53.2}, "the_same_rise_by_the_structures'_B3LYP-D4_kJ_per_mol": 147.3}, "rates": [{"celsius": 25, "barrier_by_ωB97M-V_kJ_per_mol": 138.9, "log10_of_the_rate_per_second_with_1_mol_per_L_of_etchant": {"ωB97M-V": -11.5, "PBE0-D3(BJ)": -12.1, "r²SCAN-D4": -11.1, "LC-ωPBE-D3(BJ)": -13.4, "CCSD(T)": -13.9, "ωB97M-V in C-PCM": -13.7}, "log10_of_the_dilute_rate_constant_from_the_separate_reactants_by_ωB97M-V_L_per_mol_s": -11.5}, {"celsius": 80, "barrier_by_ωB97M-V_kJ_per_mol": 149.0, "log10_of_the_rate_per_second_with_1_mol_per_L_of_etchant": {"ωB97M-V": -9.2, "PBE0-D3(BJ)": -9.6, "r²SCAN-D4": -8.8, "LC-ωPBE-D3(BJ)": -10.7, "CCSD(T)": -11.2, "ωB97M-V in C-PCM": -11.0}}], "another_path": {"mechanism": "oxidation in one step", "points": ["the reactants' complex", {"point": "saddle 3", "what": "Between the two ends of its descents, Si2–O6 forms, Si4–O6 forms, Si2–Si4 breaks and O5–O6 breaks.", "unstable_mode_per_cm": "175i", "that_mode_mostly_changes": ["Si2–O6", "Si4–O6", "O5–O6"], "free_energy_at_25_C_kJ_per_mol": {"ωB97M-V": 148.0, "PBE0-D3(BJ)": 144.5, "r²SCAN-D4": 129.2, "LC-ωPBE-D3(BJ)": 164.4, "CCSD(T)": 159.7, "ωB97M-V in C-PCM": 158.5}, "energy_without_thermal_terms_by_ωB97M-V_kJ_per_mol": 98.7, "centre": "Si2", "centre's_charge": 0.28, "centre's_neighbours": [{"atoms": "Si2–Si4", "group": "SiH₃, which leaves", "length_ang": 2.38, "bond_order": 0.89, "charge": 0.37}, {"atoms": "Si2–Si1", "group": "SiH₃", "length_ang": 2.434, "bond_order": 0.84, "charge": 0.24, "angle_from_the_leaving_atom": 92}, {"atoms": "Si2–Si3", "group": "SiH₃", "length_ang": 2.344, "bond_order": 0.97, "charge": 0.36, "angle_from_the_leaving_atom": 121}, {"atoms": "Si2–O6", "group": "O(O)", "length_ang": 2.002, "bond_order": 0.3, "charge": -0.56, "hydrogen_bonds_accepted": 0, "angle_from_the_leaving_atom": 77}, {"atoms": "Si2–H11", "group": "H", "length_ang": 1.493, "bond_order": 0.91, "charge": -0.14, "angle_from_the_leaving_atom": 123}], "other_changing_bonds": [{"atoms": "Si4–O6", "length_ang": 2.729, "bond_order": 0.09}, {"atoms": "O5–O6", "length_ang": 1.53, "bond_order": 0.87}]}, "the products' complex"], "barrier_at_25_C_kJ_per_mol": {"ωB97M-V": 148.0, "PBE0-D3(BJ)": 144.5, "r²SCAN-D4": 129.2, "LC-ωPBE-D3(BJ)": 164.4, "CCSD(T)": 159.7, "ωB97M-V in C-PCM": 158.5}}, "rival_saddles": [{"between_the_same_states_as": "saddle 3", "point": "saddle 4", "what": "Between the two ends of its descents, Si2–O5 forms, Si4–O5 forms, Si2–Si4 breaks, O5–O6 breaks, H18 moves from O5 to O7 and H21 moves from O7 to O6.", "unstable_mode_per_cm": "564i", "that_mode_mostly_changes": ["O5–O6", "Si2–O5", "Si4–O5"], "free_energy_at_25_C_kJ_per_mol": {"ωB97M-V": 155.1, "PBE0-D3(BJ)": 131.7, "r²SCAN-D4": 89.1, "LC-ωPBE-D3(BJ)": 183.5, "CCSD(T)": 133.5, "ωB97M-V in C-PCM": 156.1}, "energy_without_thermal_terms_by_ωB97M-V_kJ_per_mol": 108.2, "centre": "Si2", "centre's_charge": 0.03, "centre's_neighbours": [{"atoms": "Si2–Si4", "group": "SiH₃(O), which leaves", "length_ang": 2.502, "bond_order": 0.65, "charge": 0.63}, {"atoms": "Si2–Si1", "group": "SiH₃", "length_ang": 2.347, "bond_order": 0.99, "charge": 0.41, "angle_from_the_leaving_atom": 102}, {"atoms": "Si2–Si3", "group": "SiH₃", "length_ang": 2.347, "bond_order": 0.99, "charge": 0.42, "angle_from_the_leaving_atom": 100}, {"atoms": "Si2–O5", "group": "OH(O)(Si)", "length_ang": 2.566, "bond_order": 0.19, "charge": -0.47, "hydrogen_bonds_accepted": 0, "angle_from_the_leaving_atom": 44}, {"atoms": "Si2–H11", "group": "H", "length_ang": 1.487, "bond_order": 0.94, "charge": -0.1, "angle_from_the_leaving_atom": 125}], "other_changing_bonds": [{"atoms": "Si4–O5", "length_ang": 1.9, "bond_order": 0.39}, {"atoms": "O5–O6", "length_ang": 1.744, "bond_order": 0.68}, {"atoms": "O5–H18", "length_ang": 1.026, "bond_order": 0.65}]}], "net_reaction": {"about": "That bond's reaction with the neutral reagent, between separate molecules in the continuum with no explicit water, each at 1 mol/L but for water, which is pure. The path's own products may differ from these, as by taking up water. Against eight measured equilibria, ωB97M-V's net reactions are 28 kJ/mol (109%) too favourable for the four in which HF replaces a borate's OH, and 6 (47%) off on average for the rest.", "smiles": "OO + [SiH3][SiH]([SiH3])[SiH3] >> O + [SiH3]O[SiH]([SiH3])[SiH3]", "free_energy_at_25_C_kJ_per_mol": {"ωB97M-V": -477.9, "PBE0-D3(BJ)": -451.6, "r²SCAN-D4": -464.6, "LC-ωPBE-D3(BJ)": -467.2, "CCSD(T)": -485.8, "ωB97M-V in C-PCM": -480.0}, "energy_without_thermal_terms_by_ωB97M-V_kJ_per_mol": -492.1}, "other_saddles_or_held_points": {"about": "These are the structures' own B3LYP-D4 energies, with no thermal terms, above the reactants' complex. None is on the paths above.", "list": [{"between": ["the reactants' complex", "an adduct"], "is_a_saddle": true, "energy_kJ_per_mol": 114.5, "changing_bonds_ang": ["Si–O 2.32"]}, {"between": ["the products' complex", "an adduct"], "is_a_saddle": true, "energy_kJ_per_mol": 114.9, "changing_bonds_ang": ["Si–Si 2.39", "Si–O 1.91", "Si–O 2.73", "O–O 1.55"]}]}, "starts_in_the_search": 18781, "series": ["Si–SiH₃, with H or SiH₃ on the centre, in which what changes is the number of SiH₃ groups on the centre", "SiH–SiH₃, with SiH₃ or GeH₃ on the centre, in which what changes is the number of GeH₃ groups on the centre", "MH with three M′H₃ groups, one of which leaves, in which what changes is the elements M and M′", "SiH–SiH₃, with SiH₃ or OSiH₃ on the centre, in which what changes is the number of OSiH₃ groups on the centre", "SiH(SiH₃)₂–SiH₃ with each etchant"], "structures_ang": {"the separate cluster": ["Si -0.854 -2.035 -0.219", "Si -0.554 0.232 0.304", "Si -0.176 1.452 -1.663", "Si 1.281 0.477 1.745", "H 0.366 -2.557 -0.890", "H -1.093 -2.835 1.012", "H -2.010 -2.222 -1.136", "H -1.780 0.748 0.977", "H 1.048 0.942 -2.337", "H 0.017 2.896 -1.365", "H -1.322 1.314 -2.602", "H 1.491 1.907 2.096", "H 1.077 -0.292 3.001", "H 2.510 -0.028 1.078"], "the reactants' complex": ["Si -1.308 1.584 -1.188", "Si 0.726 1.556 -0.016", "Si 2.407 0.650 -1.380", "Si 0.618 0.368 2.006", "O -2.334 -1.254 0.656", "O -2.485 -2.221 1.714", "O -0.352 -2.392 -0.779", "H -1.214 2.548 -2.318", "H -2.429 2.004 -0.308", "H -1.612 0.243 -1.747", "H 1.087 2.968 0.306", "H 2.026 -0.725 -1.795", "H 2.598 1.474 -2.604", "H 3.704 0.579 -0.654", "H 1.788 0.727 2.851", "H 0.658 -1.097 1.762", "H -0.621 0.690 2.763", "H -1.604 -1.655 0.107", "H -1.962 -1.834 2.439", "H -0.153 -1.856 -1.563", "H 0.463 -2.357 -0.253"], "saddle 1": ["Si -0.452 1.542 -1.703", "Si -1.576 -0.157 -0.537", "Si -0.468 -2.188 -0.915", "Si -1.789 0.294 1.753", "O 1.296 0.828 1.389", "O 0.442 -0.310 1.753", "O 3.074 -0.122 -0.059", "H 1.012 1.508 -1.459", "H -0.669 1.399 -3.170", "H -0.951 2.888 -1.305", "H -2.923 -0.253 -1.183", "H 1.006 -2.005 -1.000", "H -0.740 -3.168 0.171", "H -0.903 -2.811 -2.198", "H -1.203 1.561 2.262", "H -3.271 0.622 1.853", "H -1.714 -0.887 2.655", "H 2.072 0.439 0.767", "H 2.683 -0.845 -0.581", "H 3.369 0.532 -0.715", "H 1.705 1.135 2.222"], "intermediate 1": ["Si 1.083 -0.173 -2.102", "Si -0.750 0.937 -1.138", "Si 0.125 2.444 0.431", "Si -2.370 -0.472 -0.160", "O 0.120 -1.857 0.682", "O -0.969 -1.054 1.252", "O 2.163 -1.085 1.799", "H 0.678 -1.444 -2.763", "H 2.126 -0.496 -1.094", "H 1.722 0.684 -3.140", "H -1.352 1.755 -2.235", "H 0.949 3.504 -0.216", "H 0.998 1.738 1.408", "H -0.953 3.125 1.201", "H -2.379 -1.905 -0.577", "H -3.544 -0.014 -1.042", "H -2.966 -0.063 1.152", "H 1.029 -1.532 1.194", "H 2.260 -0.129 1.640", "H 2.099 -1.181 2.765", "H -0.068 -2.780 0.942"], "saddle 2": ["Si -2.060 -1.481 1.534", "Si -1.210 0.672 1.153", "Si -2.357 1.587 -0.671", "Si 1.167 0.405 1.112", "O 0.720 0.770 -0.758", "O 1.860 0.769 -1.773", "O 2.419 -1.620 -2.066", "H -3.514 -1.471 1.852", "H -1.868 -2.319 0.319", "H -1.355 -2.150 2.662", "H -1.530 1.492 2.362", "H -1.792 2.904 -1.072", "H -2.290 0.675 -1.844", "H -3.799 1.804 -0.359", "H 2.171 1.514 1.057", "H 1.204 0.196 2.638", "H 1.742 -0.924 0.738", "H 2.155 -0.263 -1.895", "H 2.593 1.258 -1.343", "H 2.445 -2.047 -1.191", "H 3.297 -1.773 -2.457"], "the products' complex": ["Si -2.374 -0.353 -0.970", "Si -0.895 -0.502 0.850", "Si 0.651 -2.259 0.635", "Si -0.169 2.303 1.948", "O 2.031 1.125 -0.918", "O -0.061 0.948 0.993", "O 1.388 -0.412 -3.139", "H -1.623 -0.094 -2.225", "H -3.118 -1.633 -1.109", "H -3.349 0.751 -0.760", "H -1.677 -0.699 2.104", "H 1.686 -2.174 1.699", "H 1.320 -2.228 -0.690", "H -0.078 -3.549 0.770", "H 0.971 3.175 1.594", "H -0.100 1.910 3.375", "H -1.453 2.997 1.686", "H 2.816 0.776 -0.469", "H 1.322 1.084 -0.245", "H 1.608 0.107 -2.331", "H 1.105 -1.274 -2.800"], "saddle 3": ["Si -1.164 0.790 2.434", "Si -0.296 0.094 0.269", "Si 0.815 2.109 -0.176", "Si -2.485 -0.294 -0.581", "O 1.447 -0.819 -2.129", "O 0.036 -0.586 -1.584", "O 2.581 -2.480 -0.684", "H -2.209 -0.117 3.009", "H -1.799 2.147 2.427", "H -0.092 0.863 3.478", "H 0.561 -0.996 0.822", "H 1.548 2.635 1.009", "H 1.812 1.976 -1.284", "H -0.163 3.151 -0.596", "H -2.742 -0.383 -2.043", "H -2.991 -1.552 0.038", "H -3.329 0.818 -0.058", "H 1.902 0.045 -2.037", "H 1.931 -1.534 -1.487", "H 2.461 -3.381 -1.031", "H 2.176 -2.488 0.201"], "saddle 4": ["Si -1.923 1.795 0.163", "Si 0.216 0.875 0.454", "Si 1.942 2.359 -0.120", "Si 0.377 -0.719 -1.468", "O 0.685 -1.632 0.170", "O 1.097 -3.323 0.273", "O -1.501 -2.048 1.511", "H -2.100 2.264 -1.236", "H -2.956 0.764 0.455", "H -2.132 2.944 1.084", "H 0.374 0.497 1.883", "H 1.796 2.792 -1.533", "H 1.897 3.559 0.758", "H 3.263 1.699 0.048", "H 0.052 0.505 -2.305", "H -0.704 -1.645 -1.893", "H 1.726 -1.082 -1.961", "H -0.186 -1.777 0.693", "H 2.053 -3.171 0.368", "H -2.294 -1.655 1.111", "H -1.682 -3.001 1.543"]}, "run_times": ["search by a learned potential (OrbMol-v2) plus a model of solvation, 4 runs (7 to 21 atoms): 27 to 1,211 s each on 16 vCPUs (AMD EPYC).", "convergence of saddles, with the descents to their ends, by B3LYP-D4 in C-PCM water, in PySCF, 7 runs (21 atoms): 358 to 1,535 s each on 8 vCPUs (AMD EPYC, Intel Xeon).", "relaxation of the lowest candidates by B3LYP-D4 in C-PCM water, in PySCF, 3 runs (21 atoms): 308 to 379 s each on 8 vCPUs (AMD EPYC, Intel Xeon).", "search by a learned potential (OrbMol-v2) plus a model of solvation, 2 runs (21 atoms): 268 to 293 s each on 32 vCPUs (AMD EPYC, Intel Xeon).", "vibrations by B3LYP-D4 in C-PCM water, in PySCF, 10 runs (14 to 21 atoms): 98 to 490 s each on 16 vCPUs (AMD EPYC, Intel Xeon).", "def2-TZVPD single points in PySCF, in four functionals in SMD water, and in ωB97M-V also in C-PCM and a vacuum, 15 runs (3 to 21 atoms): 18 to 440 s each on 4 vCPUs (AMD EPYC).", "relaxation of the lowest candidates by B3LYP-D4 in C-PCM water, in PySCF, 5 runs (3 to 15 atoms): 17 to 197 s each on 4 vCPUs (AMD EPYC).", "search by a learned potential (OrbMol-v2) plus a model of solvation, 3 runs (3 to 7 atoms): 10 to 306 s each on 4 vCPUs (AMD EPYC).", "vibrations by B3LYP-D4 in C-PCM water, in PySCF, 3 runs (3 to 7 atoms): 7 to 39 s each on 4 vCPUs (AMD EPYC)."]}